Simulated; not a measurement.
{"formula": "Fe3TiSn2(PO4)6", "space_group": "R3", "property": "Mössbauer parameters", "of": {"nucleus": "119Sn"}, "method": {"name": "r²SCAN", "program": "dft", "known_error": "In our tests its isomer shifts missed 27 measured ones by 0.12 mm/s on average, and its splittings were typically a quarter off, and too large for tin(II)."}, "notes": ["The parameters are for atoms at rest. Velocities are for the γ ray of 23.87 keV. They are calculated without the U, on the structure and in the magnetic order that r²SCAN+U gave. The splitting has the sign of eQVzz, for the excited level's tabulated quadrupole moment Q of −132 mb (Stone, IAEA, INDC(NDS)-0833, 2021). A site's number counts its element's sites in the structure's order.", "The hyperfine field rests on the calculated magnetic order, leaves out its orbital and dipolar parts, and isn't given as a value. At Sb in Pd₂MnSb it was 15% too large (Phys. Rev. C 13, OSTI 7362589).", "The isomer shift is against CaSnO₃ or SnO₂, from the density at the nucleus by a straight line that is fitted to the measured shifts of 27 sites. How well it ranks similar crystals hasn't been tested.", "Spin–orbit coupling is left out, which can move the gradients at and beside Sn. In our tests it moved some heavy elements' by next to nothing, and Bi's in Bi₂Se₃ by over half.", "The gradients are those of the magnetic state, whose order, uneven filling of the orbitals or slight distortion can give a site a gradient or an asymmetry that the structure's symmetry forbids.", "The remaining notes are on the crystal's structure and ground state.", "In our tests on oxides, the gap in r²SCAN with a U missed measured ones by 0.5 eV on average, and was about as often too wide as too narrow.", "r²SCAN+U can choose the wrong magnetic order, or give one to a crystal that really has none."], "values": {"sites": {"Sn1": {"isomer_shift_mm_per_s": 2.72, "quadrupole_splitting_mm_per_s": 0.87, "Vzz_1e21_V_per_m2": -10.5, "asymmetry": 0, "Vzz_axis": "along c", "contact_hyperfine_field_T": null}, "Sn2": {"isomer_shift_mm_per_s": 4.05, "quadrupole_splitting_mm_per_s": 1.43, "Vzz_1e21_V_per_m2": -17.3, "asymmetry": 0, "Vzz_axis": "along c", "contact_hyperfine_field_T": null}}, "mean_isomer_shift_mm_per_s": 3.38}, "structure": {"cell": {"a": 8.529, "c": 22.103}, "sites": [["Fe", "3a", 0, 0, 0], ["Fe", "3a", 0, 0, 0.197], ["Fe", "3a", 0, 0, 0.4968], ["Ti", "3a", 0, 0, 0.7015], ["Sn", "3a", 0, 0, 0.3489], ["Sn", "3a", 0, 0, 0.8607], ["P", "9b", 0.0449, 0.3756, 0.2642], ["P", "9b", 0.04, 0.662, 0.7617], ["O", "9b", -0.0006, 0.1989, 0.5385], ["O", "9b", 0.0524, 0.8351, 0.0404], ["O", "9b", 0.045, 0.8433, 0.7535], ["O", "9b", 0.0052, 0.1769, 0.2659], ["O", "9b", 0.1371, 0.6733, 0.8208], ["O", "9b", 0.1613, 0.4672, 0.3195], ["O", "9b", 0.1789, 0.4699, 0.6013], ["O", "9b", 0.1561, 0.6597, 0.0965]], "relaxed_in": "r²SCAN+U (U = 2.5 eV on Fe and 1.4 eV on Ti)", "starting_structure": "a calculated one from the Materials Project"}, "ground_state": {"method": "r²SCAN+U", "program": "dft", "energy_above_hull_meV_per_atom": 79, "magnetic_order": "antiferromagnetic"}, "notes_on_the_results": {"notes": ["At Sn1 the calculation gives a contact hyperfine field of size 739.2 T.", "At Sn2 the calculation gives a contact hyperfine field of size 3.3 T.", "By Löwdin's projections, Sn1's valence shell holds 1.47 s and 1.12 p electrons, of which the p orbital along the axis of Vzz holds 0.44 electrons, and the two across it 0.34 each on average; Sn2's valence shell holds 1.88 s and 1.05 p electrons, of which the p orbital along the axis of Vzz holds 0.48 electrons, and the two across it 0.29 each on average. These counts move charge from anions to cations, so they compare only between sites with like neighbours, and to about 0.03 electron. In our tests an imbalance of under 0.2 electron followed the gradient poorly. In a few test crystals an s electron was worth about +3.6 mm/s of shift, and a p electron −0.4."]}, "run_times": {"this_property": ["r²SCAN single point, 2 runs (72 atoms, spin-polarised): 19 s (16 k-points) and 53 s (49 k-points) on 16 vCPUs (AMD EPYC).", "r²SCAN single point with electric field gradients (72 atoms, 49 k-points, spin-polarised): 82 s on 16 vCPUs (AMD EPYC).", "r²SCAN single point (72 atoms, 49 k-points, spin-polarised): 1.9 min on 16 vCPUs (AMD EPYC).", "Together these used 71 vCPU-minutes."]}}